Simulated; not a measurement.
{"formula": "YCu2Sn2", "space_group": "C2/m", "property": "electric field gradients and quadrupole couplings", "method": {"name": "r²SCAN", "program": "dft", "known_error": "In our tests on 74 crystals, 83 quadrupole couplings of various elements lay typically 10% from the measured ones, and within 25% four times in five, though small ones can be far off."}, "notes": ["The gradients are for atoms at rest. Vzz is the tensor's principal value of largest size. A coupling is the size of eQVzz/h, for the isotope's tabulated quadrupole moment Q (Stone, IAEA, INDC(NDS)-0833, 2021).", "Spin–orbit coupling is left out, which can move the gradients at and beside Sn. In our tests it moved some heavy elements' by next to nothing, and Bi's in Bi₂Se₃ by over half.", "The remaining notes are on the crystal's structure and ground state.", "r²SCAN puts grey tin, the reference for Sn, about 0.1 eV per atom too far below white tin, the metal (against the real difference in Mehl et al., arXiv:2010.07168). So a metal's formation energy can be about 0.1 eV too high for each Sn atom, as our fit to measured intermetallics also finds, with a wide scatter. That changes its energy above the hull only where elemental Sn is a competing phase."], "caution": "Some of these results are doubtful; see the notes after them.", "structure": {"cell": {"a": 11.032, "b": 4.177, "c": 4.663, "beta": 109.27}, "sites": [["Y", "2a", 0, 0, 0], ["Cu", "4i", 0.2598, 0, 0.8576], ["Sn", "4i", 0.3636, 0, 0.4368]], "relaxed_in": "r²SCAN", "starting_structure": "a calculated one from the Alexandria database"}, "values": {"sites": {"Y": {"Vzz_1e21_V_per_m2": 3.48, "asymmetry": 0.86}, "Cu": {"Vzz_1e21_V_per_m2": 1.65, "asymmetry": 0.84, "Vzz_axis": "at 81° to its shortest bond (to Cu)", "isotope": "63Cu", "quadrupole_coupling_size_MHz": 8.79, "highest_NQR_line_MHz": 4.88}, "Sn": {"Vzz_1e21_V_per_m2": 15.3, "asymmetry": 0.84}}}, "ground_state": {"method": "r²SCAN", "program": "dft", "energy_above_hull_meV_per_atom": 26, "magnetic_order": "none"}, "notes_on_the_results": {"notes": ["By Löwdin's projections, Cu's d orbitals hold 9.75 electrons, and dxy + dx²−y² − (dxz + dyz)/2 − dz² is 0.00, with z along the axis of Vzz. These counts move charge from anions to cations, so they compare only between sites with like neighbours, and to about 0.03 electron. A positive imbalance makes Vzz more positive, but uneven p orbitals, which aren't counted, often outweigh it.", "At Y and Sn, a coarser mesh of k-points may change the gradient by up to a quarter, or by 0.04 × 10²¹ V/m² where it is small.", "Where the asymmetry is near 1, Vzz's sign and axis say little."]}, "run_times": {"this_property": ["r²SCAN single point with electric field gradients, 2 runs (5 atoms): 13 s (1,944 k-points) and 20 s (4,320 k-points) on 16 vCPUs (AMD EPYC).", "r²SCAN single point (5 atoms, 864 k-points): 72 s on 4 vCPUs (Intel Xeon).", "Together these used 14 vCPU-minutes."]}}